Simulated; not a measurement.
{"formula": "Fr2V3O8", "space_group": "P4bm", "property": "a calculation that gave no result", "of": {"calculation": "magnetocrystalline anisotropy", "settings": {"functional": "r2SCAN", "self-consistent": false}}, "method": {"name": "magnetocrystalline anisotropy, for the crystal as relaxed in r²SCAN+U (U = 1 eV on V)", "program": "dft"}, "notes": ["The remaining notes are on the crystal's structure and ground state.", "Nearly all the compounds of Fr from which the hull is built are copies of like elements' compounds, so a missing competing phase is likelier than usual.", "r²SCAN+U can choose the wrong magnetic order, or give one to a crystal that really has none.", "A U can give moments to a compound with one d electron that really has none, as it does the metal SrVO₃, and VO₂, whose ions really pair."], "caution": "The crystal's structure or ground state is in some doubt; see the notes after the results.", "structure": {"cell": {"a": 8.926, "c": 6.294}, "sites": [["Fr", "4c", 0.1719, 0.6719, 0], ["V", "2a", 0, 0, 0.477], ["V", "4c", 0.3668, 0.8668, 0.4783], ["O", "2a", 0, 0, 0.7317], ["O", "2b", 0.5, 0, 0.3743], ["O", "4c", 0.3713, 0.8713, 0.7372], ["O", "8d", 0.0837, 0.1932, 0.3836]], "relaxed_in": "r²SCAN+U (U = 1 eV on V)", "starting_structure": "a guess, made by putting other elements into another crystal's structure, with its cell estimated from like compounds, by learned potentials and a fit to DFT's volumes"}, "ground_state": {"method": "r²SCAN+U", "program": "dft", "energy_above_hull_meV_per_atom": 0, "magnetic_order": "ferromagnetic", "kind_of_order_is_decided_in_this_method": false}, "notes_on_the_results": {"notes": ["The anisotropy is not settled, since the spins' response to spin–orbit coupling could not be solved in second variation. Self-consistent runs, which don't need that response, weren't made.", "The remaining notes are on the crystal's structure and ground state.", "The magnetic order is undecided, since the lowest states are too close to rank with confidence."]}, "run_times": {"this_calculation": ["r²SCAN single point with force-theorem magnetic anisotropy, stopped by an error (26 atoms, 36 k-points, spin-polarised): 2.4 min on 16 vCPUs (Intel Xeon).", "r²SCAN single point (26 atoms, 36 k-points, spin-polarised): 2.9 min on 4 vCPUs (Intel Xeon).", "pymatgen, Ewald sums of magnetic dipoles: 1 s on 4 vCPUs (AMD EPYC).", "Together these used 50 vCPU-minutes."]}}